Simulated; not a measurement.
{"material": "amorphous Hf₅₅Al₂₁La₁₈Lu₆ oxide", "family": "amorphous high-κ oxides", "design": {"base": "Hf", "second": "Al", "second_percent": 21, "third": "Lu", "third_percent": 6, "fourth": "La", "fourth_percent": 18, "nitrogen": 0}, "nominal_atomic_percent": {"Al": 7.57, "Hf": 19.82, "La": 6.49, "Lu": 2.16, "O": 63.96}, "method": "One cell of this glass, which learned potentials quenched from the melt and DFT then relaxed. One cell's values scatter about the glass's. Springs kept the hot anions from pairing. So fast a quench leaves more disorder than a real glass has, and the composition may really crystallise or unmix. VASP then calculated the cells in r²SCAN+rVV10 at one k-point, without spin. A cell counts as relaxed if no force is over 0.15 eV/Å. A learned potential proposes how the ions follow a strain or a field, and directions in which it slides are pinned. That can leave one cell's modulus a fifth too high. The moduli are Voigt's averages, an upper bound. Neighbours are counted within 1.32 times the cation's usual distance to its three nearest anions, and their means are over the cations. The mean bond length averages each kind of bond's median. The formation energy is from the elements' crystals and molecules, whose runs had their own cutoff and k-meshes, with no correction. The electrons' responses are plain r²SCAN's. The spectrum is of independent electrons on a finer mesh, with the empty bands raised by HSE06's shift. Tauc's line is fitted where α is 30,000 to 200,000 per cm, and no gap is given where it ends well below the cells' lowest transitions. The index is at 633 nm, from ε∞ in a finite field, with that spectrum's dispersion.", "check_against_measurements": {"summary": "Against measurements on dense films and bulk glasses of oxides and oxynitrides, this method's mean error, and its root-mean-square error in a change, were: density 1% low and 5% (45 cases); Young's modulus 18% low and 21% (29 cases); index 1% high and 3% (34 cases); dielectric constant κ 3% low and 37% (76 cases); Tauc gap 13% low and 23% (31 cases, and 1 with no value). Over amorphous materials of all sorts, they were 1% high and 2% for 50 bond lengths, and 1% high and 13% for 53 coordination numbers. No formation energy or thermal conductivity was compared.", "properties": {"density": {"bar": "met", "least_change_taken_as_resolved": "12%"}, "Young's modulus": {"bar": "missed, with an error in a change of 21% (23% among films), against a bar of 11% and 64% for predicting no change", "least_change_taken_as_resolved": "26%"}, "refractive index": {"bar": "missed, with an error in a change of 4.1% among films, against a bar of 3.5% and 19% for predicting no change", "least_change_taken_as_resolved": "7%"}, "dielectric constant κ": {"bar": "missed, with an error in a change of 37% (45% among films), against a bar of 15% and 90% for predicting no change", "least_change_taken_as_resolved": "57%"}, "Tauc gap": {"bar": "missed, with an error in a change of 23%, against a bar of 9% and 39% for predicting no change", "least_change_taken_as_resolved": "26%"}, "mean bond length": {"bar": "missed, with an error in a change of 2.7% among films, against a bar of 2% and 22% for predicting no change", "least_change_taken_as_resolved": "4%"}, "mean coordination number": {"bar": "missed, with an error in a change of 13% (15% among films), against a bar of 10% and 69% for predicting no change", "least_change_taken_as_resolved": "17%"}}}, "atoms_in_the_cell": {"Al": 8, "Hf": 20, "La": 6, "Lu": 2, "O": 64}, "density_g_per_cm3": 7.203, "youngs_modulus_gpa": 107.279, "mean_coordination": 5.806, "mean_bond_length_angstrom": 2.133, "formation_energy_ev_per_atom": -3.633, "static_dielectric_constant": 14.493, "refractive_index": 1.937, "tauc_gap_ev": 5.669, "bulk_modulus_gpa": 91.718, "shear_modulus_gpa": 41.101, "electronic_dielectric_constant": 3.656, "hse06_gap_between_levels_at_gamma_ev": 5.232, "failures": [], "structure_from_the_learned_potential": {"cubic_cell_side_angstrom": 11.171, "positions_angstrom": {"Al": [[9.27, 9.143, 3.736], [1.033, 3.777, 3.903], [10.903, 9.989, 1.583], [10.473, 7.151, 5.896], [3.508, 2.385, 2.365], [6.244, 5.59, 4.382], [7.58, 7.972, 6.044], [2.433, 10.325, 2.751]], "Hf": [[3.877, 0.027, 5.744], [6.172, 2.684, 4.268], [9.424, 1.332, 7.974], [5.901, 6.436, 1.146], [0.077, 0.382, 10.347], [7.726, 0.196, 5.138], [10.695, 3.862, 10.017], [5.613, 2.156, 7.771], [8.435, 9.359, 8.387], [3.672, 4.04, 6.07], [2.759, 3.252, 9.808], [0.044, 7.641, 10.175], [5.073, 9.549, 8.459], [7.871, 8.82, 0.485], [1.155, 2.227, 7.075], [7.314, 0.672, 10.542], [3.527, 0.332, 0.233], [5.614, 3.165, 0.465], [2.601, 7.64, 7.316], [8.344, 5.919, 10.464]], "La": [[9.341, 2.124, 1.757], [8.318, 4.451, 6.689], [2.456, 5.282, 1.342], [5.407, 8.988, 3.475], [9.569, 5.795, 3.059], [5.36, 5.663, 8.875]], "Lu": [[3.042, 8.263, 10.781], [0.168, 0.668, 4.456]], "O": [[7.708, 5.582, 8.595], [9.911, 5.528, 5.531], [7.141, 1.985, 6.117], [8.197, 6.823, 1.245], [1.172, 3.765, 11.149], [1.549, 8.055, 9.007], [9.499, 8.987, 1.989], [7.463, 4.321, 4.07], [2.011, 1.046, 10.319], [3.051, 9.731, 1.228], [6.207, 8.863, 1.471], [6.066, 6.774, 3.163], [6.612, 4.874, 10.988], [7.432, 2.339, 0.517], [3.35, 5.078, 10.1], [8.574, 10.86, 6.942], [0.749, 10.071, 3.032], [4.187, 7.758, 8.863], [6.698, 8.799, 7.332], [10.491, 1.735, 6.178], [8.257, 10.811, 0.73], [7.376, 1.614, 8.71], [7.718, 1.521, 3.616], [4.511, 2.054, 5.479], [0.911, 7.497, 6.388], [11.072, 2.488, 3.496], [4.916, 0.243, 7.566], [5.782, 10.918, 4.861], [3.683, 9.308, 6.8], [1.644, 3.669, 5.613], [1.085, 3.53, 8.627], [7.669, 9.046, 4.594], [0.514, 5.212, 3.036], [9.134, 8.15, 9.992], [1.237, 7.142, 0.428], [10.107, 7.769, 4.292], [3.552, 2.589, 0.568], [3.371, 9.971, 4.159], [5.034, 2.992, 9.595], [2.586, 3.573, 3.131], [10.38, 5.885, 9.663], [3.458, 5.87, 6.898], [9.166, 7.99, 6.9], [4.906, 4.491, 4.552], [0.188, 9.577, 11.06], [3.256, 2.685, 7.69], [9.986, 1.954, 10.419], [6.86, 9.919, 9.653], [5.251, 2.287, 2.546], [6.659, 7.32, 10.528], [10.912, 0.53, 1.222], [2.839, 0.796, 2.295], [9.625, 3.326, 8.236], [0.251, 0.871, 8.346], [5.588, 4.042, 7.09], [9.38, 10.875, 9.361], [3.855, 10.115, 9.948], [1.956, 0.747, 5.799], [9.521, 10.798, 4.221], [4.059, 7.105, 0.971], [5.433, 0.817, 11.157], [4.9, 4.711, 1.583], [6.869, 6.445, 5.76], [9.41, 4.436, 0.408]]}}, "structure_relaxed_by_dft": {"cubic_cell_side_angstrom": 11.138, "positions_angstrom": {"Al": [[9.217, 9.107, 3.706], [1.019, 3.816, 3.928], [10.869, 9.947, 1.569], [10.458, 7.108, 5.847], [3.479, 2.368, 2.399], [6.252, 5.575, 4.346], [7.572, 7.94, 6.016], [2.405, 10.273, 2.758]], "Hf": [[3.857, 0.036, 5.739], [6.154, 2.671, 4.252], [9.405, 1.296, 7.944], [5.872, 6.422, 1.147], [0.081, 0.375, 10.318], [7.706, 0.19, 5.113], [10.659, 3.834, 9.993], [5.594, 2.151, 7.748], [8.415, 9.309, 8.353], [3.657, 4.031, 6.035], [2.749, 3.222, 9.788], [0.032, 7.608, 10.128], [5.066, 9.522, 8.438], [7.847, 8.812, 0.458], [1.123, 2.277, 7.065], [7.29, 0.703, 10.516], [3.516, 0.326, 0.26], [5.58, 3.157, 0.483], [2.602, 7.633, 7.263], [8.308, 5.887, 10.43]], "La": [[9.302, 2.093, 1.771], [8.318, 4.415, 6.655], [2.447, 5.253, 1.351], [5.36, 9.004, 3.426], [9.537, 5.724, 2.992], [5.335, 5.649, 8.836]], "Lu": [[3.018, 8.222, 10.731], [0.185, 0.682, 4.435]], "O": [[7.695, 5.534, 8.566], [9.942, 5.461, 5.519], [7.127, 1.989, 6.087], [8.147, 6.81, 1.235], [1.162, 3.723, 11.133], [1.523, 8.01, 8.944], [9.451, 8.964, 1.962], [7.46, 4.306, 3.995], [2.023, 1.043, 10.287], [3.058, 9.692, 1.25], [6.177, 8.868, 1.427], [6.036, 6.789, 3.164], [6.566, 4.863, 10.949], [7.404, 2.361, 0.524], [3.36, 5.051, 10.11], [8.517, 10.815, 6.921], [0.727, 9.989, 3.031], [4.166, 7.738, 8.827], [6.671, 8.735, 7.313], [10.436, 1.686, 6.152], [8.285, 10.808, 0.698], [7.371, 1.626, 8.681], [7.708, 1.52, 3.588], [4.502, 2.066, 5.489], [0.937, 7.516, 6.28], [11.005, 2.55, 3.514], [4.909, 0.244, 7.551], [5.743, 10.937, 4.824], [3.679, 9.299, 6.782], [1.601, 3.718, 5.632], [1.096, 3.577, 8.621], [7.625, 9.049, 4.59], [0.554, 5.245, 3.025], [9.097, 8.107, 9.96], [1.213, 7.097, 0.419], [9.993, 7.699, 4.258], [3.52, 2.585, 0.607], [3.337, 9.936, 4.173], [5.0, 2.943, 9.576], [2.596, 3.563, 3.208], [10.337, 5.844, 9.645], [3.46, 5.871, 6.845], [9.162, 7.955, 6.872], [4.926, 4.475, 4.545], [0.211, 9.54, 11.018], [3.226, 2.691, 7.668], [9.915, 1.923, 10.375], [6.858, 9.913, 9.619], [5.222, 2.241, 2.546], [6.627, 7.302, 10.472], [10.924, 0.53, 1.232], [2.786, 0.788, 2.325], [9.667, 3.296, 8.175], [0.277, 0.907, 8.338], [5.56, 4.035, 7.076], [9.425, 10.789, 9.296], [3.865, 10.094, 9.937], [1.951, 0.791, 5.791], [9.494, 10.761, 4.186], [4.033, 7.087, 0.993], [5.422, 0.82, 0.032], [4.904, 4.693, 1.637], [6.901, 6.395, 5.732], [9.384, 4.422, 0.449]]}}, "run_times": ["melt and quench on the learned potential PET-MAD-S 1.6 (with VASP's single points, to correct its pressure), 6 runs (97 to 100 atoms): 6,465 to 9,361 s each on 4 vCPUs (AMD EPYC).", "r²SCAN+rVV10 relaxation in VASP, 6 runs (97 to 100 atoms): 780 to 3,569 s each on 16 vCPUs (AMD EPYC, Intel Xeon).", "r²SCAN response to a field in VASP, 4 runs (97 to 100 atoms): 1,472 to 1,925 s each on 16 vCPUs (Intel Xeon).", "r²SCAN+rVV10 force constants in VASP, 4 runs (97 to 100 atoms): 556 to 1,087 s each on 16 vCPUs (AMD EPYC, Intel Xeon).", "r²SCAN+rVV10 elastic constants in VASP, 6 runs (97 to 100 atoms): 1,446 to 3,641 s each on 16 vCPUs (AMD EPYC, Intel Xeon).", "HSE06 levels in VASP, 4 runs (97 to 100 atoms): 192 to 492 s each on 16 vCPUs (AMD EPYC, Intel Xeon).", "r²SCAN optical spectrum in VASP, 4 runs (97 to 100 atoms): 740 to 1,139 s each on 16 vCPUs (AMD EPYC, Intel Xeon)."]}